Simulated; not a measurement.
{"material": "PdSn on BP(001)", "family": "metallic compounds on III–V and II–VI semiconductors", "design": {"semiconductor": "BP", "face": "(001)", "contact": "PdSn"}, "name": "PdSn on BP(001)", "semiconductor": "BP", "semiconductor_face": "(001)", "contact": "PdSn", "contact_structure": "relaxed from COD 9008938", "contact_space_group": "Pnma", "spin": "none, so any magnetic order is left out", "terminating_element": null, "segregated_element": null, "method": "Periodic cells of alternating semiconductor and contact, each with two interfaces and its own orientation of the contact, which takes the strain. The learned potential PET-MAD chose each cell's endings and arrangement. Our DFT code then relaxed all but the semiconductor's middle in r²SCAN (PAW, 480 eV). A barrier joins r²SCAN's Fermi level to the bulk's HSE06 band edges through the electrostatic potential in that middle, with spin–orbit coupling in the valence edge. It and the interface energy are means of the cell's two interfaces. The interface energy is against the bulk semiconductor and the strained contact, whose strain energy is the learned potential's, at the chemical potentials given, which are in the middle of any range that is left free, and against the pure element for any added atoms. That with no reservoir has each cell at the potentials that favour it least, of those that the two crystals allow. A relaxation has settled once its forces are under 0.12 eV/Å and the next step promises under 0.03 eV, or once they are under 0.35 eV/Å and two steps have gained under 0.03 eV.", "check_against_measurements": {"summary": "This method failed its comparison with measurements on such contacts. Against 47 published barriers of cleanly laid contacts on III–V crystals, nearly all pure metals and two on an antimony-covered face, it was 0.30 eV off (root mean square), and 0.19 eV too low on average. The difference between two contacts on one crystal was 0.22 eV off, which is worse than the 0.17 eV of predicting none, though the difference between two semiconductors under one metal did beat that. These compounds, the ordered alloys and interface energies are unchecked. So these values are this method's, and aren't known to be a real contact's.", "properties": {}}, "notes": ["every interface is clean and at 0 K; the search lets the outer 3 to 4 Å of each crystal mix, which for a reactive metal can take up most or all of the contact, as that may be only 11 Å thick", "the search is short and can miss the lowest arrangement, and the barriers have no image lowering or band bending", "the k-mesh is shifted to leave out the zone's centre, so states at a band's very edge aren't sampled; a negative barrier means that the Fermi level lies in the band, and its size is rough", "VASP supplied the band edges' small steps from the k-mesh to the true extrema, and the spin–orbit shift"], "caution": "Some of these results are doubtful; see the notes after them.", "electron_barrier_eV": 1.28, "hole_barrier_eV": 0.67, "hse06_band_gap_eV": 1.95, "interface_energy_J_per_m2": 1.17, "interface_energy_with_no_reservoir_J_per_m2": 1.77, "values_are": "means over the cells", "cells_without_a_result": 0, "barrier_standard_error_eV": 0.12, "barrier_standard_error_is": "from these cells' scatter", "chemical_potentials_against_the_elements_eV": {"B": -0.48, "P": -0.48, "Pd": -0.57, "Sn": -0.57}, "cells": [{"contact_face": "(010)", "contact_strains_percent": [4.5, -0.7], "area_angstrom2": 41.1, "formula": "B36P40Pd14Sn14", "electron_barrier_eV": 1.04, "hole_barrier_eV": 0.9, "interface_energy_J_per_m2": 1.21, "rough_electron_barriers_at_the_semiconductors_upper_and_lower_faces_from_the_field_in_its_middle_eV": [0.94, 1.15], "k_mesh": [4, 4, 1], "largest_force_eV_per_angstrom": 0.081, "relaxation_settled": true, "thickest_mixed_layer_angstrom": 0.0, "contact_atoms": 28, "contact_atoms_over_3.6_angstrom_from_the_semiconductors": 20, "structure_from_the_learned_potential": {"lattice_angstrom": [[6.409, 0.0, 0.0], [0.0, 6.409, 0.0], [-0.788, 0.991, 36.119]], "species": ["Sn", "Pd", "Pd", "Sn", "Pd", "Sn", "Sn", "Pd", "P", "P", "P", "P", "B", "B", "B", "B", "P", "P", "P", "P", "B", "B", "B", "B", "P", "P", "P", "P", "B", "B", "B", "B", "P", "P", "P", "P", "B", "B", "B", "B", "P", "P", "P", "P", "B", "B", "B", "B", "P", "P", "P", "P", "B", "B", "B", "B", "P", "P", "P", "P", "B", "B", "B", "B", "P", "P", "P", "P", "B", "B", "B", "B", "P", "P", "P", "P", "B", "B", "B", "B", "P", "P", "P", "P", "Pd", "Pd", "Sn", "Sn", "Sn", "Sn", "Pd", "Pd", "Sn", "Pd", "Sn", "Pd", "Pd", "Sn", "Sn", "Pd", "Sn", "Pd", "Sn", "Pd"], "cartesian_positions_angstrom": [[0.345, 4.946, -14.246], [5.539, 1.091, -14.191], [2.379, 0.312, -14.137], [3.439, 2.897, -14.055], [5.463, 3.473, -12.413], [4.307, 5.85, -12.426], [1.089, 1.675, -12.237], [1.845, 4.72, -11.957], [1.576, 6.34, -10.267], [4.842, 2.773, -10.223], [1.637, 3.263, -10.19], [4.783, 0.488, -10.121], [3.241, 3.158, -9.095], [6.407, 0.019, -9.091], [3.174, 0.073, -9.082], [0.013, 3.15, -9.079], [3.236, 4.816, -8.002], [6.37, 4.796, -7.988], [0.047, 1.591, -7.896], [3.172, 1.614, -7.888], [1.602, 4.806, -6.86], [4.803, 4.81, -6.817], [4.814, 1.601, -6.799], [1.607, 1.605, -6.748], [1.607, -0.017, -5.67], [1.6, 3.222, -5.668], [4.809, -0.004, -5.671], [4.805, 3.212, -5.674], [3.205, 3.21, -4.534], [3.207, -0.006, -4.533], [6.407, 3.213, -4.534], [6.411, -0.006, -4.535], [3.205, 4.807, -3.399], [3.205, 1.602, -3.399], [6.409, 4.807, -3.399], [6.409, 1.602, -3.399], [4.807, 1.602, -2.266], [4.807, 4.807, -2.266], [1.602, 1.602, -2.266], [1.602, 4.807, -2.266], [4.807, 3.205, -1.133], [4.807, 0.0, -1.133], [1.602, 3.205, -1.133], [1.602, 0.0, -1.133], [0.0, 0.0, 0.0], [0.0, 3.205, 0.0], [3.205, 0.0, 0.0], [3.205, 3.205, 0.0], [0.0, 1.602, 1.133], [0.0, 4.807, 1.133], [3.205, 1.602, 1.133], [3.205, 4.807, 1.133], [1.602, 4.807, 2.266], [1.602, 1.602, 2.266], [4.807, 4.807, 2.266], [4.807, 1.602, 2.266], [1.602, 0.0, 3.399], [1.602, 3.205, 3.399], [4.807, 0.0, 3.399], [4.807, 3.205, 3.399], [3.197, 3.205, 4.535], [3.196, 0.002, 4.533], [0.009, 3.201, 4.534], [0.007, -0.001, 4.536], [3.187, 4.81, 5.668], [3.193, 1.602, 5.673], [0.018, 4.803, 5.669], [0.008, 1.6, 5.674], [4.806, 4.808, 6.744], [4.804, 1.604, 6.788], [1.601, 1.6, 6.83], [1.604, 4.806, 6.86], [4.815, 6.377, 7.879], [4.793, 3.24, 7.883], [1.592, 3.177, 8.002], [1.61, 0.022, 8.009], [6.34, 3.234, 9.071], [3.276, 6.38, 9.078], [6.362, 0.006, 9.091], [3.239, 3.199, 9.095], [5.955, 1.631, 10.138], [3.68, 1.576, 10.146], [3.246, 4.78, 10.243], [6.354, 4.831, 10.246], [1.6, 4.862, 11.897], [4.785, 4.751, 11.996], [0.159, 2.614, 12.501], [3.321, 0.619, 12.547], [6.0, 5.856, 14.191], [2.798, 3.904, 14.197], [4.723, 2.074, 14.338], [1.527, 1.283, 14.378], [3.499, 0.606, 16.238], [1.444, 5.285, 16.183], [0.276, 2.757, 16.234], [4.649, 4.484, 16.188], [4.764, 2.097, 18.12], [2.735, 3.845, 18.106], [5.933, 5.909, 18.131], [1.552, 1.269, 18.108], [3.498, 0.658, 20.028], [1.49, 5.302, 20.025], [0.292, 2.732, 20.03], [4.621, 4.46, 20.059]]}, "structure_relaxed_in_r2scan": {"lattice_angstrom": [[6.409, 0.0, 0.0], [0.0, 6.409, 0.0], [-0.819, 1.012, 36.139]], "species": ["Sn", "Pd", "Pd", "Sn", "Pd", "Sn", "Sn", "Pd", "P", "P", "P", "P", "B", "B", "B", "B", "P", "P", "P", "P", "B", "B", "B", "B", "P", "P", "P", "P", "B", "B", "B", "B", "P", "P", "P", "P", "B", "B", "B", "B", "P", "P", "P", "P", "B", "B", "B", "B", "P", "P", "P", "P", "B", "B", "B", "B", "P", "P", "P", "P", "B", "B", "B", "B", "P", "P", "P", "P", "B", "B", "B", "B", "P", "P", "P", "P", "B", "B", "B", "B", "P", "P", "P", "P", "Pd", "Pd", "Sn", "Sn", "Sn", "Sn", "Pd", "Pd", "Sn", "Pd", "Sn", "Pd", "Pd", "Sn", "Sn", "Pd", "Sn", "Pd", "Sn", "Pd"], "cartesian_positions_angstrom": [[0.374, 4.936, -14.256], [5.578, 1.024, -14.255], [2.421, 0.289, -14.164], [3.538, 2.803, -14.167], [5.462, 3.442, -12.433], [4.288, 5.787, -12.46], [1.114, 1.754, -12.353], [1.767, 4.763, -11.837], [1.565, 6.449, -10.263], [4.852, 2.774, -10.222], [1.63, 3.215, -10.164], [4.767, 0.475, -10.132], [3.244, 3.159, -9.094], [6.398, 0.036, -9.098], [3.161, 0.085, -9.088], [0.011, 3.14, -9.074], [3.222, 4.822, -8.011], [6.374, 4.802, -7.997], [0.033, 1.592, -7.889], [3.175, 1.621, -7.884], [1.598, 4.806, -6.863], [4.798, 4.816, -6.826], [4.808, 1.601, -6.791], [1.602, 1.604, -6.749], [1.605, -0.018, -5.672], [1.596, 3.224, -5.67], [4.806, -0.004, -5.671], [4.802, 3.214, -5.676], [3.201, 3.212, -4.537], [3.205, -0.008, -4.534], [6.405, 3.215, -4.536], [6.41, -0.008, -4.536], [3.205, 4.807, -3.399], [3.205, 1.602, -3.399], [6.409, 4.807, -3.399], [6.409, 1.602, -3.399], [4.807, 1.602, -2.266], [4.807, 4.807, -2.266], [1.602, 1.602, -2.266], [1.602, 4.807, -2.266], [4.807, 3.205, -1.133], [4.807, 0.0, -1.133], [1.602, 3.205, -1.133], [1.602, 0.0, -1.133], [0.0, 0.0, 0.0], [0.0, 3.205, 0.0], [3.205, 0.0, 0.0], [3.205, 3.205, 0.0], [0.0, 1.602, 1.133], [0.0, 4.807, 1.133], [3.205, 1.602, 1.133], [3.205, 4.807, 1.133], [1.602, 4.807, 2.266], [1.602, 1.602, 2.266], [4.807, 4.807, 2.266], [4.807, 1.602, 2.266], [1.602, 0.0, 3.399], [1.602, 3.205, 3.399], [4.807, 0.0, 3.399], [4.807, 3.205, 3.399], [3.197, 3.208, 4.536], [3.196, 0.005, 4.535], [0.009, 3.204, 4.536], [0.008, 0.001, 4.537], [3.189, 4.814, 5.669], [3.198, 1.607, 5.676], [0.018, 4.806, 5.671], [0.007, 1.604, 5.675], [4.807, 4.813, 6.749], [4.807, 1.609, 6.794], [1.602, 1.604, 6.83], [1.606, 4.811, 6.859], [4.818, 6.383, 7.887], [4.8, 3.247, 7.893], [1.594, 3.184, 7.999], [1.616, 0.027, 8.005], [6.35, 3.248, 9.084], [3.277, 6.387, 9.089], [6.371, 0.006, 9.092], [3.238, 3.211, 9.098], [5.973, 1.636, 10.147], [3.683, 1.588, 10.155], [3.238, 4.788, 10.24], [6.363, 4.846, 10.249], [1.608, 4.854, 11.909], [4.779, 4.774, 11.982], [0.168, 2.6, 12.567], [3.316, 0.652, 12.607], [6.01, 5.858, 14.178], [2.812, 3.844, 14.181], [4.751, 2.052, 14.395], [1.52, 1.264, 14.444], [3.483, 0.58, 16.263], [1.456, 5.209, 16.138], [0.238, 2.761, 16.287], [4.636, 4.518, 16.172], [4.737, 2.053, 18.149], [2.747, 3.838, 18.102], [5.978, 5.904, 18.092], [1.584, 1.28, 18.082], [3.452, 0.601, 20.022], [1.433, 5.236, 20.035], [0.263, 2.693, 20.01], [4.639, 4.481, 20.02]]}}, {"contact_face": "(100)", "contact_strains_percent": [-0.3, -5.2], "area_angstrom2": 71.9, "formula": "B63P70Pd31Sn24", "electron_barrier_eV": 1.42, "hole_barrier_eV": 0.53, "interface_energy_J_per_m2": 1.02, "k_mesh": [4, 4, 1], "largest_force_eV_per_angstrom": 0.098, "relaxation_settled": true, "thickest_mixed_layer_angstrom": 0.0, "contact_atoms": 55, "contact_atoms_over_3.6_angstrom_from_the_semiconductors": 37, "structure_from_the_learned_potential": {"lattice_angstrom": [[3.205, 6.409, 0.0], [-9.614, 3.205, 0.0], [-1.742, -2.669, 37.043]], "species": ["Pd", "Pd", "Pd", "Sn", "Sn", "Sn", "Sn", "Sn", "Sn", "Pd", "Pd", "Pd", "Pd", "Pd", "Pd", "Pd", "P", "P", "P", "P", "P", "P", "P", "B", "B", "B", "B", "B", "B", "B", "P", "P", "P", "P", "P", "P", "P", "B", "B", "B", "B", "B", "B", "B", "P", "P", "P", "P", "P", "P", "P", "B", "B", "B", "B", "B", "B", "B", "P", "P", "P", "P", "P", "P", "P", "B", "B", "B", "B", "B", "B", "B", "P", "P", "P", "P", "P", "P", "P", "B", "B", "B", "B", "B", "B", "B", "P", "P", "P", "P", "P", "P", "P", "B", "B", "B", "B", "B", "B", "B", "P", "P", "P", "P", "P", "P", "P", "B", "B", "B", "B", "B", "B", "B", "P", "P", "P", "P", "P", "P", "P", "B", "B", "B", "B", "B", "B", "B", "P", "P", "P", "P", "P", "P", "P", "B", "B", "B", "B", "B", "B", "B", "P", "P", "P", "P", "P", "P", "P", "Pd", "Pd", "Pd", "Pd", "Pd", "Pd", "Sn", "Sn", "Sn", "Sn", "Sn", "Sn", "Pd", "Pd", "Pd", "Pd", "Pd", "Pd", "Sn", "Sn", "Sn", "Sn", "Sn", "Sn", "Pd", "Pd", "Pd", "Pd", "Pd", "Pd", "Sn", "Sn", "Sn", "Sn", "Sn", "Sn", "Pd", "Pd", "Pd"], "cartesian_positions_angstrom": [[-3.158, 7.979, -15.548], [-0.946, 4.64, -15.446], [-8.329, 4.624, -15.106], [2.237, 6.614, -14.072], [-5.248, 6.623, -14.124], [-3.179, 3.293, -13.879], [-1.698, 6.59, -13.812], [0.284, 3.391, -13.393], [-6.604, 3.23, -13.385], [-4.724, 4.775, -12.005], [1.933, 4.899, -11.879], [-1.715, 4.649, -11.965], [-4.793, 7.941, -11.782], [-4.741, 1.807, -11.791], [-1.649, 1.642, -11.856], [-8.298, 4.628, -11.89], [-1.599, 6.388, -10.294], [1.611, 3.174, -10.29], [1.611, 6.441, -10.22], [-8.012, 3.163, -10.162], [-4.804, 6.292, -10.203], [-1.616, 3.206, -10.177], [-4.794, 3.352, -10.143], [-0.01, 6.397, -9.122], [-3.182, 6.39, -9.106], [0.019, 3.215, -9.106], [-6.422, 6.366, -9.101], [-6.415, 9.614, -9.063], [-6.409, 3.237, -9.052], [-3.197, 3.24, -9.037], [-3.195, 8.005, -7.963], [-3.213, 1.596, -7.958], [0.007, 1.613, -7.944], [-6.415, 7.99, -7.959], [0.007, 4.809, -7.956], [-6.426, 4.813, -7.911], [-3.183, 4.826, -7.912], [-1.604, 1.605, -6.816], [-4.805, 8.007, -6.82], [-1.602, 8.006, -6.809], [1.603, 4.802, -6.811], [-4.805, 4.815, -6.796], [-8.02, 4.812, -6.786], [-1.585, 4.813, -6.794], [-1.6, 3.204, -5.672], [-1.595, 6.412, -5.665], [-8.016, 6.414, -5.663], [1.605, 6.409, -5.679], [-4.805, 3.202, -5.673], [-4.805, 6.414, -5.668], [-8.015, 3.2, -5.673], [-0.001, -0.002, -4.536], [-0.002, 3.205, -4.53], [-6.409, 3.203, -4.537], [-6.408, 6.412, -4.532], [0.005, 6.411, -4.533], [-3.203, 3.205, -4.535], [-3.202, 6.41, -4.533], [0.0, 1.602, -3.399], [0.0, 4.807, -3.399], [-6.409, 4.807, -3.399], [-6.409, 8.012, -3.399], [-3.205, 1.602, -3.399], [-3.205, 4.807, -3.399], [-3.205, 8.012, -3.399], [-4.807, 8.012, -2.266], [-8.012, 4.807, -2.266], [-4.807, 1.602, -2.266], [-4.807, 4.807, -2.266], [1.602, 4.807, -2.266], [-1.602, 1.602, -2.266], [-1.602, 4.807, -2.266], [-8.012, 3.205, -1.133], [-8.012, 6.409, -1.133], [-4.807, 3.205, -1.133], [-4.807, 6.409, -1.133], [1.602, 6.409, -1.133], [-1.602, 3.205, -1.133], [-1.602, 6.409, -1.133], [-3.205, 6.409, 0.0], [-6.409, 3.205, 0.0], [0.0, 6.409, 0.0], [-3.205, 3.205, 0.0], [-6.409, 6.409, 0.0], [-9.614, 3.205, 0.0], [0.0, 3.205, 0.0], [-3.205, 8.012, 1.133], [-6.409, 4.807, 1.133], [-3.205, 1.602, 1.133], [-3.205, 4.807, 1.133], [-6.409, 8.012, 1.133], [0.0, 1.602, 1.133], [0.0, 4.807, 1.133], [-1.602, 4.807, 2.266], [-4.807, 1.602, 2.266], [1.602, 4.807, 2.266], [-1.602, 1.602, 2.266], [-4.807, 4.807, 2.266], [-4.807, 8.012, 2.266], [-8.012, 4.807, 2.266], [-1.602, 6.409, 3.399], [-4.807, 3.205, 3.399], [1.602, 6.409, 3.399], [-1.602, 3.205, 3.399], [-4.807, 6.409, 3.399], [-8.012, 3.205, 3.399], [1.602, 3.205, 3.399], [-0.009, 3.213, 4.527], [-0.0, 6.418, 4.536], [-6.402, 6.402, 4.528], [-9.614, 3.204, 4.529], [-3.202, 3.206, 4.541], [-3.207, 6.407, 4.539], [-6.408, 3.196, 4.536], [-0.01, 4.816, 5.666], [-3.213, 1.607, 5.687], [-6.409, 8.001, 5.658], [-0.006, 1.612, 5.653], [-3.204, 4.807, 5.682], [-3.198, 8.004, 5.685], [-6.399, 4.797, 5.664], [-8.013, 4.828, 6.766], [1.598, 4.784, 6.778], [-1.599, 1.61, 6.801], [-4.812, 8.001, 6.8], [-1.603, 4.856, 6.82], [-4.804, 4.759, 6.819], [-4.808, 1.602, 6.851], [-8.026, 3.247, 7.88], [1.604, 6.368, 7.894], [-4.814, 6.358, 7.911], [-1.593, 3.254, 7.905], [-8.013, 6.401, 7.948], [-1.592, 6.446, 8.042], [-4.818, 3.168, 8.035], [-6.412, 9.605, 8.997], [-0.023, 3.224, 9.063], [-6.388, 6.373, 9.064], [-6.514, 3.212, 9.105], [0.091, 6.398, 9.136], [-3.274, 6.413, 9.123], [-3.128, 3.193, 9.112], [-6.099, 7.999, 10.098], [-0.323, 1.585, 10.099], [-3.754, 8.024, 10.184], [-2.679, 1.595, 10.217], [0.124, 4.787, 10.284], [-6.507, 4.805, 10.29], [-3.187, 4.801, 10.242], [-8.396, 5.053, 11.874], [2.011, 4.735, 11.904], [-1.558, 4.98, 11.918], [-4.785, 4.51, 11.849], [-6.322, 2.179, 12.321], [-3.402, 1.853, 12.396], [-5.554, 9.157, 13.106], [-1.035, 2.69, 13.186], [-3.387, 6.259, 13.363], [-6.94, 6.061, 13.878], [0.313, 5.993, 13.7], [-4.834, 2.999, 14.327], [-1.802, 4.726, 15.028], [0.47, 1.479, 15.109], [-3.968, 8.179, 15.242], [-2.604, 1.81, 15.294], [-4.802, 5.376, 15.432], [-7.109, 8.452, 15.2], [0.432, 3.884, 16.348], [-1.709, 7.068, 16.439], [-6.966, 4.076, 16.512], [-1.085, 0.706, 17.207], [-3.221, 3.907, 17.192], [-5.465, 7.274, 17.228], [-8.59, 5.219, 18.377], [-1.02, 5.169, 18.366], [-3.241, 8.485, 18.32], [-3.367, 1.57, 18.476], [-5.455, 4.893, 18.526], [1.914, 4.774, 18.441], [-1.16, 2.853, 19.671], [-3.239, 6.139, 19.589], [-8.707, 2.871, 19.746], [0.534, 6.015, 20.428], [-4.942, 2.874, 20.38], [-7.186, 6.123, 20.452], [0.319, 1.574, 21.729], [-1.687, 4.869, 21.476], [-3.831, 8.009, 21.559]]}, "structure_relaxed_in_r2scan": {"lattice_angstrom": [[3.205, 6.409, 0.0], [-9.614, 3.205, 0.0], [-1.806, -2.699, 37.097]], "species": ["Pd", "Pd", "Pd", "Sn", "Sn", "Sn", "Sn", "Sn", "Sn", "Pd", "Pd", "Pd", "Pd", "Pd", "Pd", "Pd", "P", "P", "P", "P", "P", "P", "P", "B", "B", "B", "B", "B", "B", "B", "P", "P", "P", "P", "P", "P", "P", "B", "B", "B", "B", "B", "B", "B", "P", "P", "P", "P", "P", "P", "P", "B", "B", "B", "B", "B", "B", "B", "P", "P", "P", "P", "P", "P", "P", "B", "B", "B", "B", "B", "B", "B", "P", "P", "P", "P", "P", "P", "P", "B", "B", "B", "B", "B", "B", "B", "P", "P", "P", "P", "P", "P", "P", "B", "B", "B", "B", "B", "B", "B", "P", "P", "P", "P", "P", "P", "P", "B", "B", "B", "B", "B", "B", "B", "P", "P", "P", "P", "P", "P", "P", "B", "B", "B", "B", "B", "B", "B", "P", "P", "P", "P", "P", "P", "P", "B", "B", "B", "B", "B", "B", "B", "P", "P", "P", "P", "P", "P", "P", "Pd", "Pd", "Pd", "Pd", "Pd", "Pd", "Sn", "Sn", "Sn", "Sn", "Sn", "Sn", "Pd", "Pd", "Pd", "Pd", "Pd", "Pd", "Sn", "Sn", "Sn", "Sn", "Sn", "Sn", "Pd", "Pd", "Pd", "Pd", "Pd", "Pd", "Sn", "Sn", "Sn", "Sn", "Sn", "Sn", "Pd", "Pd", "Pd"], "cartesian_positions_angstrom": [[-3.101, 7.948, -15.636], [-0.871, 4.683, -15.518], [-8.274, 4.659, -15.135], [2.23, 6.656, -14.086], [-5.221, 6.631, -14.137], [-3.156, 3.247, -13.807], [-1.636, 6.592, -13.88], [0.249, 3.376, -13.433], [-6.615, 3.133, -13.449], [-4.824, 4.81, -11.958], [1.831, 4.928, -11.882], [-1.737, 4.773, -11.889], [-4.839, 7.924, -11.788], [-4.836, 1.667, -11.745], [-1.586, 1.642, -11.852], [-8.152, 4.695, -11.892], [-1.596, 6.383, -10.192], [1.614, 3.207, -10.28], [1.604, 6.449, -10.193], [-8.02, 3.163, -10.179], [-4.803, 6.329, -10.178], [-1.62, 3.212, -10.174], [-4.808, 3.289, -10.159], [0.003, 6.4, -9.081], [-3.195, 6.384, -9.07], [0.016, 3.22, -9.114], [-6.424, 6.377, -9.097], [-6.413, 9.615, -9.07], [-6.418, 3.218, -9.068], [-3.207, 3.227, -9.051], [-3.203, 8.005, -7.946], [-3.21, 1.603, -7.941], [0.007, 1.614, -7.949], [-6.415, 7.996, -7.952], [0.009, 4.803, -7.942], [-6.426, 4.807, -7.923], [-3.196, 4.81, -7.908], [-1.599, 1.608, -6.813], [-4.81, 8.006, -6.813], [-1.604, 8.007, -6.804], [1.605, 4.8, -6.806], [-4.812, 4.808, -6.796], [-8.019, 4.81, -6.795], [-1.591, 4.806, -6.795], [-1.6, 3.203, -5.666], [-1.599, 6.408, -5.666], [-8.013, 6.41, -5.663], [1.605, 6.41, -5.677], [-4.809, 3.202, -5.668], [-4.808, 6.41, -5.666], [-8.017, 3.201, -5.673], [-0.002, -0.001, -4.535], [0.0, 3.204, -4.53], [-6.412, 3.203, -4.536], [-6.409, 6.41, -4.532], [0.003, 6.411, -4.535], [-3.205, 3.204, -4.534], [-3.204, 6.409, -4.533], [0.0, 1.602, -3.399], [0.0, 4.807, -3.399], [-6.409, 4.807, -3.399], [-6.409, 8.012, -3.399], [-3.205, 1.602, -3.399], [-3.205, 4.807, -3.399], [-3.205, 8.012, -3.399], [-4.807, 8.012, -2.266], [-8.012, 4.807, -2.266], [-4.807, 1.602, -2.266], [-4.807, 4.807, -2.266], [1.602, 4.807, -2.266], [-1.602, 1.602, -2.266], [-1.602, 4.807, -2.266], [-8.012, 3.205, -1.133], [-8.012, 6.409, -1.133], [-4.807, 3.205, -1.133], [-4.807, 6.409, -1.133], [1.602, 6.409, -1.133], [-1.602, 3.205, -1.133], [-1.602, 6.409, -1.133], [-3.205, 6.409, 0.0], [-6.409, 3.205, 0.0], [0.0, 6.409, 0.0], [-3.205, 3.205, 0.0], [-6.409, 6.409, 0.0], [-9.614, 3.205, 0.0], [0.0, 3.205, 0.0], [-3.205, 8.012, 1.133], [-6.409, 4.807, 1.133], [-3.205, 1.602, 1.133], [-3.205, 4.807, 1.133], [-6.409, 8.012, 1.133], [0.0, 1.602, 1.133], [0.0, 4.807, 1.133], [-1.602, 4.807, 2.266], [-4.807, 1.602, 2.266], [1.602, 4.807, 2.266], [-1.602, 1.602, 2.266], [-4.807, 4.807, 2.266], [-4.807, 8.012, 2.266], [-8.012, 4.807, 2.266], [-1.602, 6.409, 3.399], [-4.807, 3.205, 3.399], [1.602, 6.409, 3.399], [-1.602, 3.205, 3.399], [-4.807, 6.409, 3.399], [-8.012, 3.205, 3.399], [1.602, 3.205, 3.399], [-0.009, 3.215, 4.525], [-0.001, 6.42, 4.535], [-6.401, 6.402, 4.526], [-9.614, 3.205, 4.528], [-3.202, 3.208, 4.54], [-3.207, 6.409, 4.54], [-6.407, 3.198, 4.536], [-0.008, 4.82, 5.662], [-3.211, 1.61, 5.683], [-6.404, 8.002, 5.653], [-0.006, 1.616, 5.648], [-3.204, 4.811, 5.679], [-3.198, 8.008, 5.683], [-6.4, 4.801, 5.663], [-8.014, 4.83, 6.762], [1.602, 4.788, 6.768], [-1.598, 1.617, 6.793], [-4.809, 8.003, 6.796], [-1.603, 4.859, 6.816], [-4.804, 4.766, 6.819], [-4.807, 1.607, 6.851], [-8.027, 3.247, 7.872], [1.613, 6.377, 7.878], [-4.808, 6.366, 7.914], [-1.593, 3.26, 7.901], [-8.009, 6.408, 7.931], [-1.596, 6.447, 8.032], [-4.813, 3.18, 8.027], [-6.41, 9.608, 8.988], [-0.014, 3.23, 9.048], [-6.394, 6.378, 9.055], [-6.51, 3.221, 9.098], [0.092, 6.404, 9.105], [-3.27, 6.412, 9.141], [-3.127, 3.207, 9.117], [-6.118, 8.009, 10.084], [-0.307, 1.595, 10.08], [-3.729, 8.039, 10.189], [-2.69, 1.596, 10.193], [0.144, 4.802, 10.227], [-6.514, 4.82, 10.251], [-3.192, 4.805, 10.261], [-8.388, 5.03, 11.865], [1.942, 4.764, 11.865], [-1.458, 5.046, 11.902], [-4.847, 4.405, 11.817], [-6.33, 2.039, 12.368], [-3.474, 1.768, 12.355], [-5.522, 9.115, 13.118], [-1.122, 2.669, 13.089], [-3.443, 6.124, 13.365], [-6.93, 6.072, 13.868], [0.306, 6.008, 13.777], [-4.822, 2.974, 14.27], [-1.791, 4.658, 15.016], [0.447, 1.539, 15.029], [-3.923, 8.092, 15.276], [-2.586, 1.839, 15.315], [-4.802, 5.311, 15.484], [-7.1, 8.472, 15.188], [0.45, 3.885, 16.387], [-1.652, 7.019, 16.441], [-7.003, 4.044, 16.474], [-1.044, 0.701, 17.193], [-3.19, 3.886, 17.214], [-5.502, 7.239, 17.226], [-8.556, 5.217, 18.403], [-1.033, 5.2, 18.415], [-3.271, 8.466, 18.296], [-3.323, 1.544, 18.494], [-5.495, 4.848, 18.515], [1.918, 4.796, 18.521], [-1.146, 2.868, 19.668], [-3.294, 6.133, 19.561], [-8.694, 2.876, 19.788], [0.504, 6.008, 20.502], [-4.972, 2.817, 20.368], [-7.21, 6.106, 20.515], [0.302, 1.579, 21.758], [-1.738, 4.876, 21.466], [-3.849, 7.974, 21.6]]}}, {"contact_face": "(001)", "contact_strains_percent": [2.7, -3.2], "area_angstrom2": 71.9, "formula": "B63P70Pd24Sn21", "electron_barrier_eV": 1.37, "hole_barrier_eV": 0.58, "interface_energy_J_per_m2": 1.3, "k_mesh": [4, 4, 1], "largest_force_eV_per_angstrom": 0.077, "relaxation_settled": true, "thickest_mixed_layer_angstrom": 0.0, "contact_atoms": 45, "contact_atoms_over_3.6_angstrom_from_the_semiconductors": 30, "structure_from_the_learned_potential": {"lattice_angstrom": [[3.205, 6.409, 0.0], [-9.614, 3.205, 0.0], [3.065, -1.72, 34.806]], "species": ["Pd", "Pd", "Pd", "Sn", "Sn", "Sn", "Sn", "Sn", "Sn", "Pd", "Pd", "Pd", "Pd", "Pd", "Pd", "P", "P", "P", "P", "P", "P", "P", "B", "B", "B", "B", "B", "B", "B", "P", "P", "P", "P", "P", "P", "P", "B", "B", "B", "B", "B", "B", "B", "P", "P", "P", "P", "P", "P", "P", "B", "B", "B", "B", "B", "B", "B", "P", "P", "P", "P", "P", "P", "P", "B", "B", "B", "B", "B", "B", "B", "P", "P", "P", "P", "P", "P", "P", "B", "B", "B", "B", "B", "B", "B", "P", "P", "P", "P", "P", "P", "P", "B", "B", "B", "B", "B", "B", "B", "P", "P", "P", "P", "P", "P", "P", "B", "B", "B", "B", "B", "B", "B", "P", "P", "P", "P", "P", "P", "P", "B", "B", "B", "B", "B", "B", "B", "P", "P", "P", "P", "P", "P", "P", "B", "B", "B", "B", "B", "B", "B", "P", "P", "P", "P", "P", "P", "P", "Pd", "Sn", "Sn", "Sn", "Pd", "Pd", "Pd", "Pd", "Pd", "Sn", "Sn", "Sn", "Sn", "Sn", "Sn", "Pd", "Pd", "Pd", "Pd", "Pd", "Pd", "Sn", "Sn", "Sn", "Sn", "Sn", "Sn", "Pd", "Pd", "Pd"], "cartesian_positions_angstrom": [[-8.72, 4.684, -14.924], [-1.169, 4.768, -14.958], [-3.283, 7.943, -14.686], [-1.709, 2.223, -14.271], [-3.74, 5.263, -14.133], [-6.096, 8.556, -14.125], [-7.051, 5.569, -13.095], [0.45, 5.784, -13.074], [-4.812, 2.759, -12.652], [-1.986, 6.535, -12.45], [-7.509, 3.109, -12.423], [-0.03, 3.161, -12.428], [-4.79, 6.813, -12.302], [-2.372, 1.735, -11.741], [-7.333, 7.768, -11.629], [1.615, 6.414, -10.282], [-1.621, 5.889, -10.233], [-7.982, 3.733, -10.224], [-1.588, 3.535, -10.213], [-4.811, 5.958, -10.167], [-4.804, 3.686, -10.133], [-8.043, 6.063, -10.099], [0.008, 6.318, -9.146], [0.006, 0.092, -9.14], [-3.193, 6.297, -9.093], [-6.419, 3.325, -9.075], [-3.201, 3.284, -9.066], [-6.396, 6.335, -9.038], [-0.026, 3.205, -9.025], [-3.203, 8.013, -8.064], [-3.234, 1.588, -8.039], [-6.372, 8.033, -8.027], [0.044, 4.8, -7.913], [-0.053, 1.612, -7.908], [-3.19, 4.8, -7.841], [-6.413, 4.816, -7.824], [-1.613, 8.011, -6.87], [-4.789, 8.013, -6.864], [1.647, 4.814, -6.82], [-1.651, 1.592, -6.817], [-8.044, 4.815, -6.767], [-1.57, 4.803, -6.77], [-4.799, 4.805, -6.734], [-1.609, 3.193, -5.664], [-1.595, 6.423, -5.68], [-8.005, 6.423, -5.661], [1.6, 6.408, -5.677], [-4.809, 3.18, -5.667], [-4.797, 6.431, -5.666], [-8.016, 3.192, -5.679], [-0.002, -0.003, -4.538], [-0.001, 3.205, -4.532], [-6.413, 3.197, -4.535], [-6.403, 6.416, -4.53], [0.002, 6.412, -4.536], [-3.207, 3.198, -4.528], [-3.196, 6.419, -4.535], [0.0, 1.602, -3.399], [0.0, 4.807, -3.399], [-6.409, 4.807, -3.399], [-6.409, 8.012, -3.399], [-3.205, 1.602, -3.399], [-3.205, 4.807, -3.399], [-3.205, 8.012, -3.399], [-4.807, 8.012, -2.266], [-8.012, 4.807, -2.266], [-4.807, 1.602, -2.266], [-4.807, 4.807, -2.266], [1.602, 4.807, -2.266], [-1.602, 1.602, -2.266], [-1.602, 4.807, -2.266], [-8.012, 3.205, -1.133], [-8.012, 6.409, -1.133], [-4.807, 3.205, -1.133], [-4.807, 6.409, -1.133], [1.602, 6.409, -1.133], [-1.602, 3.205, -1.133], [-1.602, 6.409, -1.133], [-3.205, 6.409, 0.0], [-6.409, 3.205, 0.0], [0.0, 6.409, 0.0], [-3.205, 3.205, 0.0], [-6.409, 6.409, 0.0], [-9.614, 3.205, 0.0], [0.0, 3.205, 0.0], [-3.205, 8.012, 1.133], [-6.409, 4.807, 1.133], [-3.205, 1.602, 1.133], [-3.205, 4.807, 1.133], [-6.409, 8.012, 1.133], [0.0, 1.602, 1.133], [0.0, 4.807, 1.133], [-1.602, 4.807, 2.266], [-4.807, 1.602, 2.266], [1.602, 4.807, 2.266], [-1.602, 1.602, 2.266], [-4.807, 4.807, 2.266], [-4.807, 8.012, 2.266], [-8.012, 4.807, 2.266], [-1.602, 6.409, 3.399], [-4.807, 3.205, 3.399], [1.602, 6.409, 3.399], [-1.602, 3.205, 3.399], [-4.807, 6.409, 3.399], [-8.012, 3.205, 3.399], [1.602, 3.205, 3.399], [0.004, 3.197, 4.537], [-0.005, 6.407, 4.533], [-6.416, 6.416, 4.534], [-9.607, 3.199, 4.539], [-3.204, 3.201, 4.528], [-3.199, 6.411, 4.532], [-6.415, 3.213, 4.536], [0.005, 4.802, 5.666], [-3.202, 1.6, 5.667], [-6.409, 8.008, 5.686], [0.003, 1.59, 5.678], [-3.208, 4.802, 5.656], [-3.211, 8.017, 5.667], [-6.416, 4.824, 5.672], [-1.603, 4.764, 6.78], [-4.807, 4.847, 6.788], [-4.81, 1.639, 6.79], [-1.602, 1.562, 6.809], [1.597, 4.833, 6.821], [-8.011, 4.812, 6.825], [-4.803, 7.982, 6.825], [-1.614, 6.398, 7.833], [-8.006, 3.168, 7.93], [-4.81, 3.297, 7.928], [1.584, 3.251, 7.94], [-1.602, 3.129, 7.939], [-4.797, 6.384, 8.02], [1.613, 6.413, 8.029], [-0.094, 6.391, 9.037], [-6.412, 3.214, 9.066], [-3.204, 3.231, 9.068], [-3.102, 6.393, 9.083], [-0.006, 3.17, 9.097], [-6.468, 6.422, 9.114], [-9.535, 3.193, 9.153], [-3.753, 1.611, 10.042], [-0.4, 4.795, 10.14], [-6.896, 4.805, 10.153], [-2.861, 8.021, 10.169], [-2.715, 4.792, 10.25], [-6.222, 7.99, 10.315], [0.37, 1.587, 10.301], [-4.398, 7.755, 11.984], [1.494, 5.07, 12.037], [-5.769, 5.411, 12.392], [-3.2, 2.047, 12.423], [-0.626, 1.301, 12.59], [-3.163, 4.681, 12.603], [-5.488, 2.986, 13.527], [-7.952, 6.182, 13.719], [-0.277, 6.217, 13.722], [-8.155, 3.388, 13.846], [-0.939, 3.657, 14.04], [-2.895, 6.875, 14.094], [-1.579, 0.83, 15.235], [-6.102, 7.227, 15.253], [-3.873, 4.03, 15.3], [0.785, 4.739, 15.966], [-4.387, 1.412, 15.968], [-6.6, 4.581, 15.816], [-1.776, 3.054, 16.697], [-3.943, 6.3, 16.662], [-9.162, 3.026, 16.697], [-1.265, 5.62, 17.479], [-6.523, 2.407, 17.339], [0.967, 2.438, 17.235], [1.846, 5.336, 18.497], [-3.429, 1.972, 18.54], [-5.593, 5.238, 18.463], [-0.715, 1.474, 19.015], [-2.951, 4.546, 19.204], [-5.082, 7.818, 19.122]]}, "structure_relaxed_in_r2scan": {"lattice_angstrom": [[3.205, 6.409, 0.0], [-9.614, 3.205, 0.0], [3.033, -1.692, 34.83]], "species": ["Pd", "Pd", "Pd", "Sn", "Sn", "Sn", "Sn", "Sn", "Sn", "Pd", "Pd", "Pd", "Pd", "Pd", "Pd", "P", "P", "P", "P", "P", "P", "P", "B", "B", "B", "B", "B", "B", "B", "P", "P", "P", "P", "P", "P", "P", "B", "B", "B", "B", "B", "B", "B", "P", "P", "P", "P", "P", "P", "P", "B", "B", "B", "B", "B", "B", "B", "P", "P", "P", "P", "P", "P", "P", "B", "B", "B", "B", "B", "B", "B", "P", "P", "P", "P", "P", "P", "P", "B", "B", "B", "B", "B", "B", "B", "P", "P", "P", "P", "P", "P", "P", "B", "B", "B", "B", "B", "B", "B", "P", "P", "P", "P", "P", "P", "P", "B", "B", "B", "B", "B", "B", "B", "P", "P", "P", "P", "P", "P", "P", "B", "B", "B", "B", "B", "B", "B", "P", "P", "P", "P", "P", "P", "P", "B", "B", "B", "B", "B", "B", "B", "P", "P", "P", "P", "P", "P", "P", "Pd", "Sn", "Sn", "Sn", "Pd", "Pd", "Pd", "Pd", "Pd", "Sn", "Sn", "Sn", "Sn", "Sn", "Sn", "Pd", "Pd", "Pd", "Pd", "Pd", "Pd", "Sn", "Sn", "Sn", "Sn", "Sn", "Sn", "Pd", "Pd", "Pd"], "cartesian_positions_angstrom": [[-8.715, 4.663, -14.935], [-1.089, 4.701, -14.91], [-3.283, 7.915, -14.693], [-1.682, 2.192, -14.217], [-3.671, 5.244, -14.186], [-6.087, 8.526, -14.145], [-7.042, 5.501, -13.081], [0.461, 5.819, -13.037], [-4.885, 2.707, -12.629], [-1.984, 6.51, -12.458], [-7.578, 3.053, -12.392], [0.051, 3.157, -12.422], [-4.785, 6.754, -12.354], [-2.351, 1.805, -11.692], [-7.292, 7.807, -11.612], [1.614, 6.44, -10.272], [-1.62, 5.912, -10.218], [-7.979, 3.695, -10.202], [-1.596, 3.545, -10.179], [-4.806, 5.966, -10.173], [-4.812, 3.677, -10.102], [-8.077, 6.062, -10.125], [0.006, 6.327, -9.141], [0.008, 0.091, -9.129], [-3.194, 6.302, -9.085], [-6.422, 3.316, -9.056], [-3.208, 3.284, -9.048], [-6.414, 6.345, -9.069], [-0.032, 3.212, -9.02], [-3.208, 8.008, -8.045], [-3.237, 1.592, -8.021], [-6.384, 8.027, -8.023], [0.041, 4.8, -7.908], [-0.054, 1.62, -7.902], [-3.196, 4.808, -7.832], [-6.419, 4.826, -7.834], [-1.62, 8.015, -6.86], [-4.798, 8.012, -6.861], [1.642, 4.812, -6.815], [-1.651, 1.599, -6.812], [-8.042, 4.823, -6.766], [-1.573, 4.805, -6.764], [-4.808, 4.815, -6.735], [-1.611, 3.195, -5.656], [-1.596, 6.424, -5.675], [-8.008, 6.425, -5.654], [1.601, 6.41, -5.678], [-4.816, 3.19, -5.666], [-4.802, 6.434, -5.661], [-8.018, 3.196, -5.682], [-0.003, -0.003, -4.538], [-0.002, 3.205, -4.528], [-6.418, 3.196, -4.536], [-6.406, 6.416, -4.527], [0.005, 6.412, -4.535], [-3.213, 3.199, -4.528], [-3.199, 6.42, -4.534], [0.0, 1.602, -3.399], [0.0, 4.807, -3.399], [-6.409, 4.807, -3.399], [-6.409, 8.012, -3.399], [-3.205, 1.602, -3.399], [-3.205, 4.807, -3.399], [-3.205, 8.012, -3.399], [-4.807, 8.012, -2.266], [-8.012, 4.807, -2.266], [-4.807, 1.602, -2.266], [-4.807, 4.807, -2.266], [1.602, 4.807, -2.266], [-1.602, 1.602, -2.266], [-1.602, 4.807, -2.266], [-8.012, 3.205, -1.133], [-8.012, 6.409, -1.133], [-4.807, 3.205, -1.133], [-4.807, 6.409, -1.133], [1.602, 6.409, -1.133], [-1.602, 3.205, -1.133], [-1.602, 6.409, -1.133], [-3.205, 6.409, 0.0], [-6.409, 3.205, 0.0], [0.0, 6.409, 0.0], [-3.205, 3.205, 0.0], [-6.409, 6.409, 0.0], [-9.614, 3.205, 0.0], [0.0, 3.205, 0.0], [-3.205, 8.012, 1.133], [-6.409, 4.807, 1.133], [-3.205, 1.602, 1.133], [-3.205, 4.807, 1.133], [-6.409, 8.012, 1.133], [0.0, 1.602, 1.133], [0.0, 4.807, 1.133], [-1.602, 4.807, 2.266], [-4.807, 1.602, 2.266], [1.602, 4.807, 2.266], [-1.602, 1.602, 2.266], [-4.807, 4.807, 2.266], [-4.807, 8.012, 2.266], [-8.012, 4.807, 2.266], [-1.602, 6.409, 3.399], [-4.807, 3.205, 3.399], [1.602, 6.409, 3.399], [-1.602, 3.205, 3.399], [-4.807, 6.409, 3.399], [-8.012, 3.205, 3.399], [1.602, 3.205, 3.399], [0.005, 3.198, 4.535], [-0.006, 6.409, 4.529], [-6.415, 6.417, 4.532], [-9.607, 3.2, 4.538], [-3.204, 3.199, 4.528], [-3.197, 6.413, 4.53], [-6.414, 3.214, 4.536], [0.005, 4.805, 5.659], [-3.204, 1.599, 5.667], [-6.407, 8.009, 5.682], [0.006, 1.591, 5.675], [-3.204, 4.803, 5.652], [-3.211, 8.018, 5.665], [-6.412, 4.826, 5.668], [-1.599, 4.768, 6.775], [-4.804, 4.848, 6.783], [-4.813, 1.641, 6.789], [-1.601, 1.564, 6.802], [1.596, 4.83, 6.814], [-8.006, 4.813, 6.816], [-4.8, 7.983, 6.821], [-1.615, 6.399, 7.832], [-8.005, 3.173, 7.923], [-4.806, 3.3, 7.921], [1.589, 3.248, 7.933], [-1.6, 3.13, 7.927], [-4.792, 6.386, 8.009], [1.612, 6.411, 8.011], [-0.087, 6.389, 9.031], [-6.407, 3.218, 9.056], [-3.198, 3.238, 9.065], [-3.106, 6.393, 9.082], [-0.003, 3.167, 9.08], [-6.46, 6.43, 9.11], [-9.541, 3.199, 9.137], [-3.733, 1.614, 10.029], [-0.388, 4.787, 10.118], [-6.888, 4.808, 10.134], [-2.858, 8.028, 10.152], [-2.723, 4.8, 10.248], [-6.241, 8.009, 10.297], [0.361, 1.59, 10.281], [-4.395, 7.827, 11.963], [1.479, 5.053, 12.039], [-5.742, 5.441, 12.374], [-3.192, 2.029, 12.418], [-0.623, 1.3, 12.6], [-3.164, 4.658, 12.625], [-5.502, 2.985, 13.506], [-7.933, 6.156, 13.693], [-0.314, 6.215, 13.74], [-8.17, 3.382, 13.875], [-0.91, 3.646, 14.032], [-2.904, 6.876, 14.056], [-1.619, 0.814, 15.245], [-6.122, 7.226, 15.25], [-3.905, 4.014, 15.297], [0.789, 4.709, 16.001], [-4.408, 1.412, 15.996], [-6.618, 4.596, 15.851], [-1.784, 3.045, 16.711], [-3.925, 6.293, 16.636], [-9.197, 3.028, 16.707], [-1.273, 5.609, 17.488], [-6.551, 2.406, 17.348], [0.949, 2.427, 17.301], [1.833, 5.29, 18.527], [-3.458, 1.978, 18.557], [-5.562, 5.244, 18.469], [-0.74, 1.435, 19.065], [-2.903, 4.52, 19.252], [-5.089, 7.838, 19.142]]}}], "notes_on_the_results": {"notes": ["in cells 1, 2 and 3 the two interfaces together are rich in the semiconductor's anions, as the search could choose among a face's endings and add atoms; a real contact with fewer to draw on could have another barrier", "the search could add or remove atoms at the chemical potentials given, as if from a reservoir, and the interface energy includes what that gained; had the two crystals been their only source, with pure elements left over, the same cells would give 1.77 J/m², or less if those elements reacted in turn"]}, "run_times": ["structure search with the learned potential PET-MAD, 3 runs (104 to 188 atoms): 570 to 1,110 s each on 16 vCPUs (AMD EPYC).", "r²SCAN relaxation in our DFT code, 3 runs (104 to 188 atoms): 121 to 222 s each on 16 vCPUs (AMD EPYC, Intel Xeon).", "r²SCAN single point in our DFT code (104 atoms): 115 s on 16 vCPUs (AMD EPYC).", "r²SCAN single point in our DFT code, 2 runs (178 to 188 atoms): 192 to 227 s each on 16 vCPUs (AMD EPYC)."]}